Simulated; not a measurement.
{"formula": "Ag4Hg3Sn2Se9", "space_group": "P1", "property": "piezoelectric response", "method": {"name": "r²SCAN+rVV10, from the Berry phases and stresses of strained cells, the Born charges and the vibrations at Γ, at 0 K, with the response to a field in r²SCAN", "program": "dft", "known_error": "In our tests of r²SCAN on three crystals like wurtzite, d₃₃ was 2 to 20% from the measured one, and a soft crystal's coefficients, or those whose electrons' and atoms' parts largely cancel, can be much further off."}, "notes": ["The coefficients are the independent ones of one domain, in Voigt's notation, with x along a and y in the plane of a and b. e is for a held strain, and d for a free crystal. Both change sign in the inverted crystal.", "The values leave out spin–orbit coupling.", "The remaining notes are on the crystal's structure and ground state.", "r²SCAN+rVV10 puts Cu's and Ag's filled d levels too high, so such a compound's gap is typically 0.6 to 1.1 eV too narrow, and can close."], "caution": "Some of these results are doubtful; see the notes after them.", "structure": {"cell": {"a": 7.378, "b": 7.234, "c": 10.409, "alpha": 93.43, "beta": 89.21, "gamma": 119.06}, "sites": [["Ag", "1a", 0, 0, 0], ["Ag", "1a", 0.0659, 0.6698, 0.2767], ["Ag", "1a", 0.0318, 0.348, 0.6717], ["Ag", "1a", 0.3008, 0.6136, -0.1065], ["Hg", "1a", 0.3139, 0.4265, 0.3386], ["Hg", "1a", 0.8131, 0.8084, 0.5416], ["Hg", "1a", 0.6887, 0.0466, 0.2542], ["Sn", "1a", 0.3714, 1.0151, 0.6146], ["Sn", "1a", 0.6569, 0.3387, -0.0367], ["Se", "1a", -0.0422, 0.3379, 0.4113], ["Se", "1a", 0.0542, 0.0065, 0.729], ["Se", "1a", 0.4078, 0.6944, 0.658], ["Se", "1a", 0.3436, 1.0438, 0.3731], ["Se", "1a", 0.3401, 0.3562, 0.0456], ["Se", "1a", 0.6812, 0.366, 0.7123], ["Se", "1a", 0.6359, -0.0166, 0.0061], ["Se", "1a", 0.6955, 0.6849, 0.3146], ["Se", "1a", 1.0104, 0.649, 0.0267]], "relaxed_in": "r²SCAN+rVV10", "starting_structure": "a calculated one from the Materials Project"}, "values": {"largest_longitudinal_e_C_per_m2": 0.32, "largest_longitudinal_d_pC_per_N": null, "largest_shear_d_pC_per_N": null, "size_of_hydrostatic_d_pC_per_N": null, "largest_longitudinal_g_mV_m_per_N": 84.8, "largest_thickness_coupling_k2_percent": 1.2, "largest_shear_thickness_coupling_k2_percent": null, "largest_clamped_film_e31f_C_per_m2": 0.41, "largest_harvesting_figure_GPa": 1.1, "e_C_per_m2": {"e11": -0.21, "e12": -0.02, "e13": -0.06, "e14": 0.05, "e15": 0.16, "e16": 0.11, "e21": -0.11, "e22": -0.19, "e23": 0.03, "e24": 0.0, "e25": 0.03, "e26": 0.11, "e31": 0.0, "e32": -0.06, "e33": -0.24, "e34": -0.05, "e35": -0.17, "e36": 0.01}, "d_pC_per_N": null}, "ground_state": {"method": "r²SCAN+rVV10", "program": "dft", "energy_above_hull_meV_per_atom": 28, "magnetic_order": "none"}, "notes_on_the_results": {"notes": ["Elastic constants, with the atoms free and no field: C₁₁ = 58.1, C₁₂ = 25.7, C₁₃ = 26.6, C₂₂ = 45.7, C₂₃ = 26.8, C₃₃ = 58.6, C₄₄ = 8.4, C₅₅ = 8.9 and C₆₆ = 12.6 GPa, among others.", "The longitudinal e is largest in size along (x, y, z) = (−0.89, 0.00, 0.46), at +0.32 C/m². Of that, −0.59 comes from the electrons with the atoms held, and +0.91 from the atoms' shifts.", "A plate's most nearly longitudinal thickness vibration has a coupling k² of up to 1.2%, with the plate's normal along (x, y, z) = (0.31, −0.11, 0.95). Along it, the static permittivity with the cell held is 14.0, and the stiffness against stretching is 56 GPa. A shear thickness vibration's k² is too unsure to count as a result, since a small error in the forces would change it by more than a quarter.", "In a film that its substrate holds in the plane, the transverse coefficient e₃₁,f, which is the charge on its faces for a stretch in the plane, is up to 0.41 C/m² in size, with the film's normal along (x, y, z) = (−0.85, 0.08, 0.53). With that normal, e₃₁,f is −0.41 C/m² for a stretch along (x, y, z) = (0.52, 0.32, 0.79), against −0.12 for one across that. Of the −0.41, +0.43 comes from the electrons with the atoms held, and −0.84 from the atoms' shifts. The harvesting figure e₃₁,f²/ε is up to 1.1 GPa, with the normal along (x, y, z) = (−0.85, 0.08, 0.53), where the film's relative permittivity is 16.7.", "The strain coefficients d are too unsure to count one by one, since together they would change by more than a quarter with C₁₁, C₂₂, … C₆₆ each 1 GPa stiffer and the vibrations stiffer by their likely error. Most of that change comes from the vibrations, the lowest of which is at 17 cm⁻¹. So stiffened, the largest longitudinal d would be 9.3 pC/N and the largest shear coefficient would be 24.1 pC/N. A plate's largest voltage coefficient g is less sensitive, and is 84.8 mV m/N in size, with the field along (x, y, z) = (−0.75, 0.05, 0.66). The hydrostatic coefficient is too unsure to count as a result, since a small error in the forces would change it by more than a quarter.", "Those oversensitive figures came out as follows: the shear k² 3.3%, the largest longitudinal d 12.8 pC/N, the largest shear coefficient 33.5 pC/N and the hydrostatic coefficient 6.5 pC/N.", "The lowest vibration at Γ, at 17 cm⁻¹, is too near zero to tell whether the crystal would distort.", "The remaining notes are on the crystal's structure and ground state.", "The crystal's relaxation moved far from the starting structure."]}, "run_times": {"this_property": ["r²SCAN+rVV10 finite-difference Γ-point phonons with their ground state (18 atoms, 90 k-points): 47 min on 16 vCPUs (AMD EPYC).", "r²SCAN+rVV10 finite-difference Γ-point phonons with their ground state (18 atoms, 320 k-points): 4.2 min on one H100 GPU.", "r²SCAN DFPT permittivity and Born charges with their ground state (18 atoms, 90 k-points, further k-points of its own for the field's response): 12 min on 16 vCPUs (AMD EPYC).", "r²SCAN+rVV10 single point with Berry-phase polarisation, 6 runs (18 atoms, 210 k-points): 6 s each on one H100 GPU, summing to 35 s.", "r²SCAN+rVV10 single point with Berry-phase polarisation, 4 runs (18 atoms, 210 k-points): 4.2 to 7.8 min each on 4 vCPUs, summing to 25 min.", "r²SCAN+rVV10 single point with Berry-phase polarisation, 3 runs (18 atoms, 210 k-points): 62 s to 1.7 min each on 16 vCPUs, summing to 4.2 min.", "Together these used 18 vCPU-hours and 4.8 min of an H100."]}}